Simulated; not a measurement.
{"formula": "GeSb2Te4", "space_group": "R3m", "property": "point defect", "of": {"defect": "Sb on Ge's site"}, "method": {"name": "HSE06 supercell at one k-point, with the atoms held where r²SCAN+rVV10 left them after a search in PBEsol, and corrected for its size", "program": "VASP 6.6.1, with our DFT code for the band gap and the permittivities, and pydefect 0.10.1 for the correction", "known_error": "This sort of defect wasn't checked systematically, but donors' levels deeper than 0.1 eV were 0.3 eV from measured ones on average, and anion vacancies' 0.5 eV."}, "notes": ["Only the nearest neighbours are listed, so longer bonds may be left out.", "A shallow level's depth isn't the hybrid's own, since the model takes its mass and permittivity from the study in r²SCAN.", "The remaining notes are on the crystal's structure and ground state.", "Without spin–orbit coupling, a narrow gap in r²SCAN+rVV10 of a compound of Sb, Te, Hg or Tl can be too wide as well as too narrow.", "With spin–orbit coupling a gap in r²SCAN+rVV10 is usually too narrow, so it needn't be nearer the real one than the gap without."], "caution": "Some of these results are doubtful; see the notes after them.", "values": {"host_band_gap_eV": 0.4, "stable_charges": [1, 0], "further_charges_may_be_stable": true, "transition_levels": [{"charges": "+1/0", "above_valence_band_eV": 0.4, "below_conduction_band_eV": 0.0, "kind": "shallow donor"}]}, "structure": {"cell": {"a": 4.243, "c": 41.948}, "sites": [["Ge", "3a", 0, 0, 0], ["Sb", "3a", 0, 0, 0.1452], ["Sb", "3a", 0, 0, 0.5739], ["Te", "3a", 0, 0, 0.2821], ["Te", "3a", 0, 0, 0.4379], ["Te", "3a", 0, 0, 0.7], ["Te", "3a", 0, 0, 0.8603]], "relaxed_in": "r²SCAN+rVV10", "starting_structure": "a calculated one from the Materials Project"}, "ground_state": {"method": "r²SCAN+rVV10", "program": "our DFT code", "energy_above_hull_meV_per_atom": 15, "magnetic_order": "none"}, "notes_on_the_results": {"notes": ["Charges from +1 to −1 were calculated, in a supercell of 49 atoms whose images lie 11.2 Å apart. There, at one mean-value k-point, away from Γ, VASP relaxed ten defect structures with PBEsol, and then, with r²SCAN+rVV10, the best at each charge that the defect held. A relaxation stops, often at its first step in the second functional, once it is predicted to gain under 4 meV more in the first or 8 meV in the second, and that gain is counted. One that runs out of steps may have up to 50 meV left. The size correction (after Kumagai and Oba) uses a static permittivity of 34 to 156 by axis, from our DFT code's perturbation theory with r²SCAN. That functional gives this crystal a direct gap of only 0.25 eV, so the permittivity is a rough one, from a coarse k-mesh that avoids the points of high symmetry.", "VASP then ran HSE06 on two of the defect's structures and on the perfect cell, with the atoms held. Those are the states that were stable in r²SCAN or might become so, and the hybrid hasn't tested any other charge. The valence-band top is the perfect cell's highest level, moved by r²SCAN's step from its k-point to the true top, and the gap of 0.4 eV is HSE06's by our DFT code. Spin–orbit coupling is left out, and may narrow that gap by up to a few tenths of an eV.", "As the Fermi level rises through the gap, the defect's charge goes from +1 to 0. (+1/0) is shallow: no deeper state of its electron was found, and a hydrogen-like model with a calculated band mass of 0.61 free-electron masses binds it by under 0.01 eV. No negative state was found to be stable in the gap.", "Counting from the valence-band top, the study from r²SCAN+rVV10's energies, in the same gap, has (+1/0) shallow, under 0.01 eV from the conduction-band bottom by a hydrogen-like model.", "At a charge of +1, it has 6 Te at 2.92 to 3.32 Å, where Ge had 6 Te at 2.82 to 3.26 Å.", "In HSE06 some of the charge is in a band at a charge of 0, so that state is left out.", "At a charge of −1 the extra electrons spread widely from each of the search's usual starting structures that settled in PBEsol, whose conduction band lies too low. A DX centre isn't ruled out.", "These further numbers aren't settled. A state at a charge of 0 isn't counted, since some of the charge is in a band. If it is counted, then by HSE06's own states, at +1 and 0, (+1/0) lies 0.26 eV inside the conduction band. The energy of so spread an electron depends on the cell. At its one k-point, the perfect crystal's lowest empty level lies 0.41 eV above the conduction-band bottom, and the electron gains up to 0.09 eV by exchange with itself.", "The remaining notes are on the crystal's structure and ground state.", "Another structure of this formula, one from Alexandria in space group R-3m, lies 7 meV per atom below the crystal."]}, "run_times": {"this_property": ["Our DFT code, r²SCAN single point, 2 runs (7 atoms): 5 s (49 k-points) and 8 s (196 k-points) on 4 vCPUs (AMD EPYC 9R45).", "Our DFT code, r²SCAN single point with band energies, 4 runs (7 atoms): from 6 s (121 k-points, bands at 3 k-points) to 14 s (121 k-points, bands at 88 k-points) on 4 vCPUs, summing to 39 s.", "Our DFT code, HSE06 single point with band energies, 2 runs (7 atoms, 100 k-points, bands at 3 k-points): 74 to 80 s each on 16 vCPUs (AMD EPYC).", "Our DFT code, r²SCAN DFPT permittivity and Born charges with their ground state (7 atoms, 49 k-points): 4.8 min on 4 vCPUs (Intel Xeon 6975P-C).", "Our DFT code, r²SCAN DFPT Γ-point phonons with their ground state (7 atoms, 49 k-points): 14 min on 4 vCPUs (AMD EPYC 9R45).", "pydefect, finite-size charge corrections, 10 runs: 2 to 4 s each on 4 vCPUs, summing to 26 s.", "Its runs, timed or not, include those on the perfect crystal, and the semilocal search for the defect's structures."]}}